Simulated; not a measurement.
{"formula": "GdB6", "space_group": "Pm-3m", "property": "the elastic constants, and the bulk, shear and Young's moduli, in a hybrid", "method": {"name": "small strains in a hybrid, starting from the crystal as relaxed in r²SCAN0", "program": "dft", "run_in": "r²SCAN0", "in_general": "The crystal is strained slightly along each independent direction, in the hybrid that relaxed it and its own magnetic order. Each cell's atoms are relaxed on a coarse k-mesh, and r²SCAN's change of stress on a fine one corrects for that, except in a magnetic or correlated insulator, or where a strain nearly closes r²SCAN's gap. The moduli are Hill's means at 0 K. The DFT code relaxes the crystal and each strained cell's atoms, and gives the stresses. Our own scripts combine them and fit the constants."}, "caution": "Some of these results are doubtful; see the notes after them.", "values": {"bulk_modulus_in_GPa": 186, "shear_modulus_in_GPa": 109, "Young's_modulus_in_GPa": 273}, "structure": {"cell": {"a": 4.089}, "sites": [["Gd", "1a", 0, 0, 0], ["B", "6f", 0.1997, 0.5, 0.5]], "relaxed_in": "r²SCAN0", "starting_structure": "a measured one from the Crystallography Open Database"}, "notes_on_the_results": {"notes": ["The DFT code strained the relaxed crystal in r²SCAN0. Its largest moment is 7.10 μB. Its stresses are corrected for a coarse k-mesh by runs of r²SCAN. r²SCAN has next to no gap there, so that correction is rough. With unscreened exchange a metal's shear constants may be further off.", "Elastic constants in GPa (atoms relaxed under strains of about 2%, averaged over magnetic domains): C₁₁ = 503, C₁₂ = 27.9, C₄₄ = 60.3.", "A polycrystal, by Hill's mean: bulk modulus 186 GPa, shear modulus 109 GPa, Young's modulus 273 GPa, Poisson's ratio 0.26. The crystal is so anisotropic that the mean is only a rough guide, since Reuss's and Voigt's bounds put the shear modulus between 86.0 and 131 GPa.", "With 175 k-points on the coarse mesh in place of 108, the bulk and shear moduli are 186 and 109 GPa, and single strains' stiffnesses move by up to 4%.", "Held at the hybrid's lattice and not its own, and with its atoms relaxed, r²SCAN gives a bulk modulus of 184 GPa and a shear modulus of 104 GPa."], "on_the_method": {"caveats": ["The DFT code strained the relaxed crystal in r²SCAN0. Its largest moment is 7.10 μB. Its stresses are corrected for a coarse k-mesh by runs of r²SCAN.", "r²SCAN has next to no gap there, so that correction is rough. With unscreened exchange a metal's shear constants may be further off.", "With 175 k-points on the coarse mesh in place of 108, the bulk and shear moduli are 186 and 109 GPa, and single strains' stiffnesses move by up to 4%."]}}, "run_times": {"this_calculation": ["r²SCAN relaxation in a fixed cell for the elastic constants, 5 runs (14 atoms, 1,400 k-points, spin-polarised): from 54 s (3 steps) to 2.9 min (5 steps) on 16 vCPUs (AMD EPYC), summing to 10 min.", "r²SCAN0 relaxation in a fixed cell for the elastic constants, 5 runs (14 atoms, 108 k-points, spin-polarised): from 3.8 min to 8.2 min (both of those: 4 steps) on 16 vCPUs, summing to 28 min.", "r²SCAN single point for the elastic constants, 7 runs (14 atoms, spin-polarised): from 9 s to 41 s (both of those: 108 k-points) on 4 vCPUs, summing to 2.7 min.", "r²SCAN single point for the elastic constants, 7 runs (14 atoms, spin-polarised): from 10 s (175 k-points) to 79 s (1,400 k-points) on 16 vCPUs, summing to 4.8 min.", "r²SCAN0 single point for the elastic constants, 4 runs (14 atoms, 175 k-points, spin-polarised): 89 s to 4.0 min each on 16 vCPUs (AMD EPYC), summing to 9.6 min.", "Together these used 14 vCPU-hours."]}}